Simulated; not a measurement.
{"formula": "TaB", "space_group": "Cmcm", "property": "dilute substitutional solute", "of": {"solute": "Zr", "on_the_site_of": "Ta"}, "method": {"name": "r²SCAN supercell, relaxed in a fixed cell and corrected for its strain", "program": "dft", "known_error": "In pure non-magnetic metals, plain r²SCAN missed 22 measured heats of solution by 0.13 eV on average and up to 0.5, 32 changes of volume by 0.6 Å³ and up to 3.8, with transition metals' the worst, and 18 bindings with a vacancy by 0.07 eV and up to 0.2, and all three heats at saturation were 0.3 to 0.7 eV too high; no compound was checked."}, "notes": ["One atom of Zr took the place of one of Ta in a supercell of 68 atoms that repeats every 9.3 Å, and the atoms were relaxed in the fixed cell.", "The values leave out spin–orbit coupling."], "structure": {"cell": {"a": 3.279, "b": 8.683, "c": 3.155}, "sites": [["Ta", "4c", 0, 0.1455, 0.25], ["B", "4c", 0, 0.44, 0.25]], "relaxed_in": "r²SCAN", "starting_structure": "a measured one from the Crystallography Open Database"}, "values": {"replaces": "Ta", "heat_of_solution_from_its_element_eV": -0.97, "chemical_potential_of_the_replaced_atom_for_that_heat_from_its_element_eV": -1.28, "heat_of_solution_at_saturation_eV": 0.14, "change_of_volume_Å3_per_solute_atom": 3.6}, "ground_state": {"method": "r²SCAN", "program": "dft", "energy_above_hull_meV_per_atom": 0, "magnetic_order": "none"}, "notes_on_the_results": {"notes": ["Its heat of solution on Ta is −0.97 eV, counted from ω-Zr (space group P6/mmm, lower in r²SCAN than its usual form), so dissolving it gives off heat. That is for the growth of the host that favours the solute most, with a chemical potential, counted from the element at 0 K, of −1.28 eV for Ta, in equilibrium with solid Ta₅B₆ from the Materials Project. At saturation the heat on Ta is 0.14 eV, with chemical potentials, counted from the elements at 0 K, of 0.00 eV for Zr and −0.17 eV for Ta, in equilibrium with elemental Zr and solid ZrB₂ from the Materials Project. The higher the heat at saturation, the less dissolves there. The other elements' sites weren't calculated, and may be cheaper.", "Relaxing moves the nearest atoms: 7 B by 0.03 Å outwards. The Zr stays on the site, and as nearest neighbours has 7 B at 2.43 to 2.57 Å. By the cell's stress and the host's bulk modulus, each atom of Zr would swell the crystal by 3.6 Å³, or 32% of a mean atom's volume. For the fixed cell's strain, 0.01 eV has been taken off its energy there. The Zr has next to no moment.", "No site between the atoms was calculated. The cell was relaxed again after the Zr had been pushed 0.3 Å off its place, so that no symmetry could hold it. That gained no more than 0.02 eV. A lower form may still have been missed. Zero-point motion and the entropy of vibrations are left out."]}, "run_times": {"this_property": ["Choice of a supercell: 2 s on 16 vCPUs (Intel Xeon).", "r²SCAN single point (4 atoms, 3,570 k-points): 32 s on 4 vCPUs (AMD EPYC).", "r²SCAN single point, 4 runs: from 15 s (4 atoms, 3,570 k-points) to 4.2 min (68 atoms, 210 k-points) on 16 vCPUs (AMD EPYC), summing to 6.3 min.", "r²SCAN relaxation in a fixed cell, 3 runs (68 atoms, 3×3×3 k-mesh): from 70 s to 88 s (both of those: 5 steps) on 16 vCPUs (AMD EPYC), summing to 3.9 min.", "Together these used 2.8 vCPU-hours.", "Its runs, timed or not, include those on the perfect crystal, but not any shared ones behind its elements' energies and its competing phases."]}}